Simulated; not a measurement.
{"material": "Ta₂AlC on AlSb(110)", "family": "metallic compounds on III–V and II–VI semiconductors", "design": {"semiconductor": "AlSb", "face": "(110)", "contact": "Ta2AlC"}, "name": "Ta₂AlC on AlSb(110)", "semiconductor": "AlSb", "semiconductor_face": "(110)", "contact": "Ta2AlC", "contact_structure": "MAX phase", "contact_space_group": "P6_3/mmc", "spin": "none, so any magnetic order is left out", "terminating_element": null, "segregated_element": null, "method": "Periodic cells of alternating semiconductor and contact, each with two interfaces and its own orientation of the contact, which takes the strain. The learned potential PET-MAD chose each cell's endings and arrangement. Our DFT code then relaxed all but the semiconductor's middle in r²SCAN (PAW, 480 eV). A barrier joins r²SCAN's Fermi level to the bulk's HSE06 band edges through the electrostatic potential in that middle, with spin–orbit coupling in the valence edge. It and the interface energy are means of the cell's two interfaces. The interface energy is against the bulk semiconductor and the strained contact, whose strain energy is the learned potential's, at the chemical potentials given, which are in the middle of any range that is left free, and against the pure element for any added atoms. That with no reservoir has each cell at the potentials that favour it least, of those that the two crystals allow. A relaxation has settled once its forces are under 0.12 eV/Å and the next step promises under 0.03 eV, or once they are under 0.35 eV/Å and two steps have gained under 0.03 eV.", "check_against_measurements": {"summary": "This method failed its comparison with measurements on such contacts. Against 47 published barriers of cleanly laid contacts on III–V crystals, nearly all pure metals and two on an antimony-covered face, it was 0.30 eV off (root mean square), and 0.19 eV too low on average. The difference between two contacts on one crystal was 0.22 eV off, which is worse than the 0.17 eV of predicting none, though the difference between two semiconductors under one metal did beat that. These compounds, the ordered alloys and interface energies are unchecked. So these values are this method's, and aren't known to be a real contact's.", "properties": {}}, "notes": ["with one cell, the barrier is that of the arrangement found, and another search could give a different one", "every interface is clean and at 0 K; the search lets the outer 3 to 4 Å of each crystal mix, which for a reactive metal can take up most or all of the contact, as that may be only 11 Å thick", "the search is short and can miss the lowest arrangement, and the barriers have no image lowering or band bending", "the k-mesh is shifted to leave out the zone's centre, so states at a band's very edge aren't sampled; a negative barrier means that the Fermi level lies in the band, and its size is rough", "VASP supplied the band edges' small steps from the k-mesh to the true extrema, and the spin–orbit shift"], "electron_barrier_eV": 0.69, "hole_barrier_eV": 0.88, "hse06_band_gap_eV": 1.57, "interface_energy_J_per_m2": 1.36, "interface_energy_with_no_reservoir_J_per_m2": 1.63, "values_are": "means over the cells", "cells_without_a_result": 0, "barrier_standard_error_eV": 0.14, "barrier_standard_error_is": "from the 0.14 eV by which such a contact's cells usually scatter", "chemical_potentials_against_the_elements_eV": {"Al": -0.27, "Sb": -0.27, "Ta": -0.55, "C": -1.11}, "cells": [{"contact_face": "(0001)", "contact_strains_percent": [5.5, -6.3], "area_angstrom2": 81.0, "formula": "C20Al69Sb39Ta40", "electron_barrier_eV": 0.69, "hole_barrier_eV": 0.88, "interface_energy_J_per_m2": 1.36, "k_mesh": [4, 2, 1], "largest_force_eV_per_angstrom": 0.106, "relaxation_settled": true, "thickest_mixed_layer_angstrom": 0.0, "contact_atoms": 90, "contact_atoms_over_3.6_angstrom_from_the_semiconductors": 70, "structure_from_the_learned_potential": {"lattice_angstrom": [[0.0, 6.18, 0.0], [-13.11, 0.0, 0.0], [1.714, 1.241, 44.829]], "species": ["Ta", "Ta", "Ta", "Ta", "Ta", "Ta", "Ta", "Ta", "Ta", "Ta", "Al", "Al", "Al", "Al", "Al", "Al", "Al", "Al", "Al", "Al", "Al", "Sb", "Al", "Al", "Sb", "Sb", "Sb", "Sb", "Al", "Sb", "Al", "Al", "Sb", "Al", "Sb", "Al", "Al", "Sb", "Al", "Al", "Al", "Sb", "Sb", "Sb", "Al", "Al", "Al", "Sb", "Sb", "Sb", "Al", "Al", "Al", "Sb", "Sb", "Sb", "Al", "Al", "Al", "Sb", "Sb", "Sb", "Al", "Al", "Al", "Sb", "Sb", "Sb", "Al", "Al", "Al", "Sb", "Sb", "Sb", "Al", "Sb", "Al", "Al", "Sb", "Sb", "Sb", "Al", "Al", "Al", "Sb", "Sb", "Al", "Sb", "Al", "Al", "Sb", "Sb", "Sb", "Sb", "Al", "Al", "Sb", "Al", "Al", "Al", "Al", "Al", "Al", "Al", "Al", "Al", "Al", "Al", "Ta", "Ta", "Ta", "Ta", "Ta", "Ta", "Ta", "Ta", "Ta", "Ta", "C", "C", "C", "C", "C", "C", "C", "C", "C", "C", "Ta", "Ta", "Ta", "Ta", "Ta", "Ta", "Ta", "Ta", "Ta", "Ta", "Al", "Al", "Al", "Al", "Al", "Al", "Al", "Al", "Al", "Al", "Ta", "Ta", "Ta", "Ta", "Ta", "Ta", "Ta", "Ta", "Ta", "Ta", "C", "C", "C", "C", "C", "C", "C", "C", "C", "C"], "cartesian_positions_angstrom": [[-10.992, 1.729, -16.578], [-5.777, 5.475, -16.559], [-0.52, 6.1, -16.546], [-3.145, 4.238, -16.545], [-8.371, 0.515, -16.555], [-5.749, 2.397, -16.54], [-8.404, 3.6, -16.533], [-11.023, 4.829, -16.526], [-3.129, 1.14, -16.517], [-0.512, 3.007, -16.5], [-4.936, 0.84, -14.42], [-10.058, 0.105, -14.414], [-12.709, 1.528, -14.376], [-7.505, 2.163, -14.37], [-2.305, 5.771, -14.34], [-7.545, 5.099, -14.326], [-10.154, 3.334, -14.323], [-2.255, 2.794, -14.308], [-12.784, 4.595, -14.291], [-4.818, 4.161, -14.265], [-0.118, 6.067, -12.164], [-10.864, 1.69, -12.141], [-4.273, 5.896, -12.108], [-8.632, 6.032, -12.065], [-6.498, 1.473, -11.956], [-2.234, 1.564, -11.908], [-13.088, 4.681, -9.862], [-8.765, 4.593, -9.839], [-6.549, 3.098, -9.828], [-4.36, 4.608, -9.794], [-10.954, 3.094, -9.805], [-2.148, 3.124, -9.748], [-6.564, 1.541, -7.662], [-8.741, 6.169, -7.65], [-10.924, 1.532, -7.657], [-13.101, 6.175, -7.633], [-4.375, 6.198, -7.629], [-2.17, 1.531, -7.629], [-10.925, 3.09, -5.463], [-6.555, 3.09, -5.463], [-2.185, 3.09, -5.463], [-13.11, 4.635, -5.463], [-8.74, 4.635, -5.463], [-4.37, 4.635, -5.463], [-8.74, 0.0, -3.278], [-4.37, 0.0, -3.278], [-13.11, 0.0, -3.278], [-10.925, 1.545, -3.278], [-6.555, 1.545, -3.278], [-2.185, 1.545, -3.278], [-6.555, 3.09, -1.092], [-2.185, 3.09, -1.092], [-10.925, 3.09, -1.092], [-8.74, 4.635, -1.092], [-4.37, 4.635, -1.092], [0.0, 4.635, -1.092], [-4.37, 0.0, 1.092], [-13.11, 0.0, 1.092], [-8.74, 0.0, 1.092], [-6.555, 1.545, 1.092], [-2.185, 1.545, 1.092], [-10.925, 1.545, 1.092], [-2.185, 3.09, 3.278], [-10.925, 3.09, 3.278], [-6.555, 3.09, 3.278], [-4.37, 4.635, 3.278], [0.0, 4.635, 3.278], [-8.74, 4.635, 3.278], [-13.11, 0.0, 5.463], [-8.74, 0.0, 5.463], [-4.37, 0.0, 5.463], [-2.185, 1.545, 5.463], [-10.925, 1.545, 5.463], [-6.555, 1.545, 5.463], [-10.931, 3.105, 7.622], [-8.733, 4.625, 7.648], [-2.194, 3.089, 7.645], [-6.551, 3.086, 7.645], [-0.009, 4.635, 7.656], [-4.373, 4.637, 7.659], [-10.915, 1.537, 9.794], [-0.007, 0.023, 9.812], [-8.744, 6.17, 9.814], [-4.378, 6.168, 9.842], [-6.564, 1.527, 9.842], [-2.201, 1.539, 9.846], [-10.899, 3.117, 11.923], [-13.107, 4.606, 11.971], [-6.595, 3.099, 11.983], [-2.186, 3.099, 12.008], [-4.404, 4.595, 12.031], [-8.734, 4.684, 12.051], [-11.006, 1.555, 14.085], [-2.138, 1.469, 14.132], [-4.286, 6.046, 14.252], [-13.037, 5.88, 14.292], [-6.523, 1.697, 14.319], [-8.876, 6.08, 14.347], [-0.476, 4.158, 16.438], [-8.437, 4.599, 16.468], [-11.014, 2.804, 16.481], [-5.806, 3.343, 16.502], [-3.21, 5.101, 16.504], [-11.077, 5.773, 16.514], [-3.173, 2.154, 16.545], [-8.373, 1.531, 16.556], [-5.727, 0.118, 16.592], [-0.599, 0.844, 16.593], [-9.284, 3.007, 18.677], [-11.903, 1.141, 18.688], [-6.684, 4.829, 18.704], [-4.068, 3.598, 18.708], [-1.416, 2.396, 18.715], [-4.038, 0.514, 18.731], [-9.293, 6.097, 18.719], [-11.917, 4.237, 18.715], [-1.44, 5.475, 18.727], [-6.655, 1.729, 18.756], [-4.924, 5.074, 19.991], [-4.912, 1.991, 20.004], [-7.543, 0.128, 19.991], [-7.545, 3.224, 19.982], [-10.16, 1.389, 19.975], [-12.784, 5.708, 19.978], [-10.159, 4.47, 19.973], [-12.779, 2.62, 19.975], [-2.287, 0.776, 19.992], [-2.306, 3.852, 19.986], [-5.794, 3.469, 21.258], [-5.792, 0.368, 21.267], [-8.417, 4.702, 21.254], [-8.419, 1.616, 21.252], [-11.036, 5.945, 21.244], [-0.546, 4.093, 21.253], [-11.031, 2.858, 21.246], [-0.538, 1.005, 21.248], [-3.169, 5.325, 21.262], [-3.165, 2.24, 21.262], [-4.03, 3.751, 23.504], [-4.03, 0.658, 23.506], [-6.664, 4.979, 23.504], [-6.661, 1.89, 23.5], [-9.288, 0.031, 23.498], [-11.9, 4.365, 23.499], [-9.287, 3.124, 23.501], [-11.899, 1.275, 23.502], [-1.405, 5.607, 23.504], [-1.4, 2.514, 23.504], [-5.794, 3.478, 25.74], [-5.798, 0.382, 25.738], [-8.423, 4.707, 25.747], [-8.42, 1.607, 25.737], [-11.043, 5.942, 25.748], [-0.545, 4.099, 25.753], [-11.044, 2.856, 25.751], [-0.55, 1.004, 25.755], [-3.173, 5.331, 25.745], [-3.164, 2.244, 25.749], [-4.932, 5.088, 27.015], [-4.911, 2.014, 27.007], [-7.55, 0.132, 27.014], [-7.537, 3.229, 27.002], [-10.168, 1.367, 27.012], [-12.784, 5.708, 27.029], [-10.171, 4.463, 27.024], [-12.784, 2.629, 27.026], [-2.298, 0.766, 27.019], [-2.292, 3.857, 27.023]]}, "structure_relaxed_in_r2scan": {"lattice_angstrom": [[0.0, 6.18, 0.0], [-13.11, 0.0, 0.0], [1.736, 1.228, 44.807]], "species": ["Ta", "Ta", "Ta", "Ta", "Ta", "Ta", "Ta", "Ta", "Ta", "Ta", "Al", "Al", "Al", "Al", "Al", "Al", "Al", "Al", "Al", "Al", "Al", "Sb", "Al", "Al", "Sb", "Sb", "Sb", "Sb", "Al", "Sb", "Al", "Al", "Sb", "Al", "Sb", "Al", "Al", "Sb", "Al", "Al", "Al", "Sb", "Sb", "Sb", "Al", "Al", "Al", "Sb", "Sb", "Sb", "Al", "Al", "Al", "Sb", "Sb", "Sb", "Al", "Al", "Al", "Sb", "Sb", "Sb", "Al", "Al", "Al", "Sb", "Sb", "Sb", "Al", "Al", "Al", "Sb", "Sb", "Sb", "Al", "Sb", "Al", "Al", "Sb", "Sb", "Sb", "Al", "Al", "Al", "Sb", "Sb", "Al", "Sb", "Al", "Al", "Sb", "Sb", "Sb", "Sb", "Al", "Al", "Sb", "Al", "Al", "Al", "Al", "Al", "Al", "Al", "Al", "Al", "Al", "Al", "Ta", "Ta", "Ta", "Ta", "Ta", "Ta", "Ta", "Ta", "Ta", "Ta", "C", "C", "C", "C", "C", "C", "C", "C", "C", "C", "Ta", "Ta", "Ta", "Ta", "Ta", "Ta", "Ta", "Ta", "Ta", "Ta", "Al", "Al", "Al", "Al", "Al", "Al", "Al", "Al", "Al", "Al", "Ta", "Ta", "Ta", "Ta", "Ta", "Ta", "Ta", "Ta", "Ta", "Ta", "C", "C", "C", "C", "C", "C", "C", "C", "C", "C"], "cartesian_positions_angstrom": [[-10.994, 1.743, -16.593], [-5.766, 5.48, -16.592], [-0.52, 6.103, -16.562], [-3.143, 4.227, -16.596], [-8.362, 0.54, -16.572], [-5.749, 2.411, -16.57], [-8.384, 3.627, -16.556], [-11.01, 4.842, -16.518], [-3.13, 1.14, -16.548], [-0.506, 3.014, -16.511], [-4.925, 0.864, -14.449], [-10.023, 0.114, -14.429], [-12.683, 1.48, -14.4], [-7.438, 2.2, -14.385], [-2.38, 5.705, -14.371], [-7.54, 5.114, -14.359], [-10.159, 3.28, -14.362], [-2.256, 2.743, -14.342], [-12.853, 4.599, -14.298], [-4.844, 4.15, -14.308], [-0.203, 5.995, -12.201], [-10.832, 1.73, -12.154], [-4.246, 5.88, -12.153], [-8.638, 5.984, -12.079], [-6.549, 1.443, -11.957], [-2.256, 1.584, -11.906], [-13.076, 4.711, -9.826], [-8.772, 4.585, -9.82], [-6.548, 3.088, -9.834], [-4.354, 4.608, -9.812], [-10.96, 3.084, -9.788], [-2.114, 3.141, -9.757], [-6.555, 1.542, -7.65], [-8.732, 6.17, -7.655], [-10.919, 1.529, -7.63], [-13.104, 6.195, -7.62], [-4.37, 6.185, -7.65], [-2.179, 1.542, -7.625], [-10.925, 3.09, -5.463], [-6.555, 3.09, -5.463], [-2.185, 3.09, -5.463], [-13.11, 4.635, -5.463], [-8.74, 4.635, -5.463], [-4.37, 4.635, -5.463], [-8.74, 0.0, -3.278], [-4.37, 0.0, -3.278], [-13.11, 0.0, -3.278], [-10.925, 1.545, -3.278], [-6.555, 1.545, -3.278], [-2.185, 1.545, -3.278], [-6.555, 3.09, -1.092], [-2.185, 3.09, -1.092], [-10.925, 3.09, -1.092], [-8.74, 4.635, -1.092], [-4.37, 4.635, -1.092], [0.0, 4.635, -1.092], [-4.37, 0.0, 1.092], [-13.11, 0.0, 1.092], [-8.74, 0.0, 1.092], [-6.555, 1.545, 1.092], [-2.185, 1.545, 1.092], [-10.925, 1.545, 1.092], [-2.185, 3.09, 3.278], [-10.925, 3.09, 3.278], [-6.555, 3.09, 3.278], [-4.37, 4.635, 3.278], [0.0, 4.635, 3.278], [-8.74, 4.635, 3.278], [-13.11, 0.0, 5.463], [-8.74, 0.0, 5.463], [-4.37, 0.0, 5.463], [-2.185, 1.545, 5.463], [-10.925, 1.545, 5.463], [-6.555, 1.545, 5.463], [-10.934, 3.095, 7.631], [-8.741, 4.623, 7.631], [-2.186, 3.087, 7.65], [-6.548, 3.096, 7.639], [-0.006, 4.639, 7.648], [-4.366, 4.638, 7.648], [-10.921, 1.545, 9.797], [-0.002, 0.008, 9.835], [-8.74, 6.189, 9.79], [-4.368, 6.17, 9.843], [-6.556, 1.529, 9.807], [-2.19, 1.54, 9.838], [-10.858, 3.138, 11.935], [-13.097, 4.606, 11.993], [-6.598, 3.085, 11.964], [-2.183, 3.091, 12.018], [-4.41, 4.585, 12.008], [-8.713, 4.714, 12.006], [-11.008, 1.583, 14.084], [-2.182, 1.441, 14.141], [-4.277, 5.989, 14.264], [-12.99, 5.872, 14.337], [-6.476, 1.723, 14.33], [-8.946, 6.004, 14.381], [-0.491, 4.141, 16.491], [-8.497, 4.595, 16.477], [-11.012, 2.746, 16.52], [-5.806, 3.276, 16.542], [-3.192, 5.109, 16.542], [-11.139, 5.701, 16.55], [-3.087, 2.188, 16.571], [-8.33, 1.48, 16.583], [-5.672, 0.12, 16.614], [-0.573, 0.861, 16.629], [-9.262, 3.011, 18.693], [-11.887, 1.135, 18.729], [-6.654, 4.836, 18.702], [-4.03, 3.621, 18.74], [-1.396, 2.402, 18.756], [-4.006, 0.534, 18.759], [-9.276, 6.099, 18.744], [-11.901, 4.221, 18.776], [-1.414, 5.474, 18.773], [-6.639, 1.739, 18.774], [-4.922, 5.085, 20.007], [-4.907, 1.997, 20.021], [-7.538, 0.128, 19.997], [-7.54, 3.23, 19.989], [-10.155, 1.387, 19.995], [-12.786, 5.7, 20.018], [-10.155, 4.468, 19.996], [-12.775, 2.612, 20.011], [-2.285, 0.776, 20.021], [-2.299, 3.854, 20.021], [-5.819, 3.468, 21.26], [-5.817, 0.361, 21.275], [-8.425, 4.703, 21.257], [-8.428, 1.611, 21.261], [-11.045, 5.934, 21.263], [-0.558, 4.074, 21.284], [-11.036, 2.842, 21.264], [-0.559, 0.993, 21.269], [-3.191, 5.316, 21.275], [-3.187, 2.227, 21.274], [-4.056, 3.774, 23.493], [-4.05, 0.688, 23.498], [-6.687, 5.011, 23.497], [-6.674, 1.922, 23.489], [-9.289, 0.063, 23.486], [-11.893, 4.398, 23.496], [-9.284, 3.159, 23.495], [-11.895, 1.306, 23.497], [-1.414, 5.636, 23.496], [-1.416, 2.535, 23.502], [-5.808, 3.46, 25.718], [-5.814, 0.369, 25.718], [-8.439, 4.699, 25.731], [-8.436, 1.594, 25.714], [-11.042, 5.938, 25.729], [-0.542, 4.077, 25.722], [-11.044, 2.844, 25.723], [-0.552, 0.988, 25.723], [-3.18, 5.307, 25.71], [-3.18, 2.227, 25.721], [-4.918, 5.087, 26.971], [-4.906, 2.01, 26.971], [-7.542, 0.138, 26.985], [-7.528, 3.229, 26.971], [-10.157, 1.361, 26.991], [-12.772, 5.702, 26.992], [-10.159, 4.464, 27.001], [-12.773, 2.62, 26.991], [-2.294, 0.754, 26.969], [-2.283, 3.845, 26.978]]}}], "notes_on_the_results": {"notes": ["the search could add or remove atoms at the chemical potentials given, as if from a reservoir, and the interface energy includes what that gained; had the two crystals been their only source, with pure elements left over, the same cells would give 1.63 J/m², or less if those elements reacted in turn"]}, "run_times": ["structure search with the learned potential PET-MAD (168 atoms): 1,572 s on 16 vCPUs (AMD EPYC).", "r²SCAN relaxation in our DFT code (168 atoms): 208 s on 16 vCPUs (AMD EPYC).", "r²SCAN single point in our DFT code (168 atoms): 543 s on 16 vCPUs (AMD EPYC)."]}